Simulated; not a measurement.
{"formula": "Co2MnFe3(PO4)6", "space_group": "R3", "property": "electric field gradients and quadrupole couplings", "method": {"name": "r²SCAN+U (U = 2.3 eV on Co, 1.7 eV on Mn and 2.5 eV on Fe)", "program": "dft", "known_error": "In our tests on 74 crystals, none a known magnet or with a U, 83 quadrupole couplings lay typically 10% from the measured ones, but small ones can be far off, and in four salts with nearly degenerate d orbitals Fe's Mössbauer splittings were mostly 1.6 to 3 times too large."}, "notes": ["The gradients are for atoms at rest. Vzz is the tensor's principal value of largest size. A coupling is the size of eQVzz/h, for the isotope's tabulated quadrupole moment Q (Stone, IAEA, INDC(NDS)-0833, 2021). A site's number counts its element's sites in the structure's order.", "The remaining notes are on the crystal's structure and ground state.", "In our tests on oxides, the gap in r²SCAN with a U missed measured ones by 0.5 eV on average, and was about as often too wide as too narrow.", "r²SCAN+U can choose the wrong magnetic order, or give one to a crystal that really has none."], "caution": "Some of these results are doubtful; see the notes after them.", "values": {"sites": {"Co1": {"Vzz_1e21_V_per_m2": -21.6, "asymmetry": 0.06, "Vzz_axis": "along c", "isotope": "59Co", "quadrupole_coupling_size_MHz": 219, "highest_NQR_line_MHz": 47.0}, "Co2": {"Vzz_1e21_V_per_m2": -7.62, "asymmetry": 0.94, "Vzz_axis": "at 60° to its shortest bond (to O)", "isotope": "59Co", "quadrupole_coupling_size_MHz": 77.4, "highest_NQR_line_MHz": 15.0}, "Mn": {"Vzz_1e21_V_per_m2": 1.13, "asymmetry": 0.12, "isotope": "55Mn", "quadrupole_coupling_size_MHz": 9.01, "highest_NQR_line_MHz": 2.69}, "Fe1": {"Vzz_1e21_V_per_m2": 1.23, "asymmetry": 0.21}, "Fe2": {"Vzz_1e21_V_per_m2": 2.3, "asymmetry": 0.04}, "Fe3": {"Vzz_1e21_V_per_m2": 1.27, "asymmetry": 0.22}, "P1": {"Vzz_1e21_V_per_m2": 2.07, "asymmetry": 0.5}, "P2": {"Vzz_1e21_V_per_m2": 1.9, "asymmetry": 0.42}, "O1": {"Vzz_1e21_V_per_m2": 9.47, "asymmetry": 0.79, "isotope": "17O", "quadrupole_coupling_size_MHz": 5.86, "highest_NQR_line_MHz": 1.61}, "O2": {"Vzz_1e21_V_per_m2": 9.78, "asymmetry": 0.12, "isotope": "17O", "quadrupole_coupling_size_MHz": 6.05, "highest_NQR_line_MHz": 1.81}, "O3": {"Vzz_1e21_V_per_m2": 10.2, "asymmetry": 0.13, "isotope": "17O", "quadrupole_coupling_size_MHz": 6.29, "highest_NQR_line_MHz": 1.88}, "O4": {"Vzz_1e21_V_per_m2": 10.2, "asymmetry": 0.57, "isotope": "17O", "quadrupole_coupling_size_MHz": 6.33, "highest_NQR_line_MHz": 1.8}, "O5": {"Vzz_1e21_V_per_m2": 10.5, "asymmetry": 0.1, "isotope": "17O", "quadrupole_coupling_size_MHz": 6.52, "highest_NQR_line_MHz": 1.95}, "O6": {"Vzz_1e21_V_per_m2": 12.7, "asymmetry": 0.17, "isotope": "17O", "quadrupole_coupling_size_MHz": 7.89, "highest_NQR_line_MHz": 2.35}, "O7": {"Vzz_1e21_V_per_m2": 9.38, "asymmetry": 0.86, "isotope": "17O", "quadrupole_coupling_size_MHz": 5.81, "highest_NQR_line_MHz": 1.57}, "O8": {"Vzz_1e21_V_per_m2": -10.8, "asymmetry": 0.87, "isotope": "17O", "quadrupole_coupling_size_MHz": 6.68, "highest_NQR_line_MHz": 1.8}}}, "structure": {"cell": {"a": 8.514, "c": 20.249}, "sites": [["Co", "3a", 0, 0, -0.0013], ["Co", "3a", 0, 0, 0.4979], ["Mn", "3a", 0, 0, 0.6407], ["Fe", "3a", 0, 0, 0.1449], ["Fe", "3a", 0, 0, 0.3565], ["Fe", "3a", 0, 0, 0.8537], ["P", "9b", 0.0016, 0.2981, 0.2518], ["P", "9b", 0.0037, 0.7099, 0.7473], ["O", "9b", 0.012, 0.1778, 0.927], ["O", "9b", 0.0091, 0.2032, 0.3131], ["O", "9b", 0.0239, 0.817, 0.8092], ["O", "9b", 0.0176, 0.8299, 0.4242], ["O", "9b", 0.1322, 0.4671, 0.8556], ["O", "9b", 0.1476, 0.6727, 0.3521], ["O", "9b", 0.1723, 0.6869, 0.7357], ["O", "9b", 0.1693, 0.4934, 0.2435]], "relaxed_in": "r²SCAN+U (U = 2.3 eV on Co, 1.7 eV on Mn and 2.5 eV on Fe)", "starting_structure": "a calculated one from the Materials Project"}, "ground_state": {"method": "r²SCAN+U", "program": "dft", "energy_above_hull_meV_per_atom": 41, "magnetic_order": "ferrimagnetic", "kind_of_order_is_decided_in_this_method": false}, "notes_on_the_results": {"notes": ["By Löwdin's projections, Co1's d orbitals hold 6.85 electrons, and dxy + dx²−y² − (dxz + dyz)/2 − dz² is −0.58, with z along the axis of Vzz; Co2's d orbitals hold 7.17 electrons, and dxy + dx²−y² − (dxz + dyz)/2 − dz² is −0.23, with z along the axis of Vzz. These counts move charge from anions to cations, so they compare only between sites with like neighbours, and to about 0.03 electron. A positive imbalance makes Vzz more positive, but uneven p orbitals, which aren't counted, often outweigh it.", "The gradients are those of the magnetic state, whose order, uneven filling of the orbitals or slight distortion can give a site a gradient or an asymmetry that the structure's symmetry forbids. Where it makes a site's atoms differ, the largest is given. Vzz runs from +1.83 to +1.90 at P2. An NQR line leaves out the hyperfine field of that order, which would split it.", "Where the asymmetry is near 1, Vzz's sign and axis say little.", "The remaining notes are on the crystal's structure and ground state.", "The magnetic order is undecided, since the runs disagree on how the lowest states rank.", "Against the structure on which the magnetic orders were first compared, the lowest one's relaxation strains the crystal by up to 1.0% and shifts atoms by up to 0.09 Å.", "The electrons with a U may settle in several states, and this is the lowest that a search found in this cell."]}, "run_times": {"this_property": ["r²SCAN+U single point with electric field gradients (36 atoms, 144 k-points, spin-polarised): 4.8 min on 16 vCPUs (AMD EPYC).", "r²SCAN+U single point (36 atoms, 144 k-points, spin-polarised): 6.4 min on 16 vCPUs (AMD EPYC).", "Together these used 3.0 vCPU-hours."]}}